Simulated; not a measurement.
{"step": "Si2H6* → SiH3SiH2* + H*", "covered_by": "Si*, 12 in the cell, or 7.6 a nm²", "face": "IrSi(011)", "about": "Part of a network of reactions for the thermal atomic layer deposition of IrSi on itself. The slab was cut from the crystal at rev-vdW-DF2's lattice (a = 5.556, b = 3.295, c = 6.265 Å), and is 7.4 Å thick, with its lowest 50% of atoms held and Si outermost. In rev-vdW-DF2 it had the lowest surface energy, by only 1 to 3%, of 38 endings of 9 low-index faces that aren't polar, each in its smallest cell, at chemical potentials midway between those of the film's equilibria with its two neighbouring solids. In rev-vdW-DF2's tests of this slab with Cl, CO and an adatom, a finer k-mesh than the energies' moved an energy of adsorption by up to 0.03 eV (1.6%), and more held layers by 0.07 eV (4.1%), where the percentages are of those energies' mean size.", "method": "Plane-wave PAW DFT in our DFT code. rev-vdW-DF2 made the structures and vibrations, from starts that learned potentials proposed, and r²SCAN+rVV10, optB88-vdW and RPBE are single points on those structures. optB88-vdW is close kin to rev-vdW-DF2, so their agreement shows little. RPBE has no dispersion, so it binds large fragments too weakly, to the slab and to each other. A star marks what is adsorbed. Energies are electronic, with no zero-point energy unless they say so. PET-MAD ran with D3 dispersion. The slab is Ir48Si48, with its lowest 48 atoms held, in a cell of 1.57 nm² by 27.5 Å, with a dipole correction. Its k-mesh is 2×2 shifted for structures and 2×2 shifted for energies, which are extrapolated from a Gaussian smearing of 0.2 eV. Each energy had a search for lower electronic states. rev-vdW-DF2's also tested for a magnet, and the other methods have spin only where it found one. In a bond or a structure the slab's atoms are marked (s) and the layer's (l), and z is from the slab's highest atom under the layer alone. Atoms count as bonded within 1.22 times the sum of their covalent radii plus 0.1 Å, and hollows of different stacking aren't told apart. Wavenumbers are with the slab held still, so by the reduced mass the stretch of a bond to one of its atoms is too low, by up to about half where that atom is much the lighter. The layer is held still too, so the stretch of a heavy atom's bond to one of its light atoms can be several times too low. The layer serves as the surface. Its atoms stay near their places in the lowest arrangement found in which all touch the slab, and none of the slab's moves by over about 1.8 Å. Each energy is taken against that layer alone. Whatever the equation names is added to the whole layer. Whether such a layer would form, or last at a process's temperature, isn't tested here. Each reactant and product is at its lowest found, in a cell of its own with the whole layer. But Si2H6* was sought by landing the free molecule, so a lower form may lie behind a barrier. A path may pass through such a form, and the values still count from the given one.", "the_layer_alone_in_rev-vdW-DF2": {"copies_by_their_bonds": {"Si to 2 Ir and 1 Si": 8, "Si to 2 Ir": 4}, "contacts_of_bonding_length_between_copies": {"Si–Si": 12}}, "search": "The learned potential PET-MAD began 18 scans and 40 guesses with the bonds half made, and refined the lowest. DFT tried 2 of its lowest paths, and a lower one may exist. Moves between sites are taken to be faster than the step.", "known_errors": ["Against 15 barriers of small molecules on Ru, Rh, Ir and NiAl, derived from measurements (three are those of functionals that match molecular beams, one of them RPBE), the mean absolute error was 0.41 eV (46% of the mean size) in rev-vdW-DF2, 0.50 (55%) in r²SCAN+rVV10, 0.35 (39%) in optB88-vdW and 0.16 (18%) in RPBE. On average rev-vdW-DF2 put the 7 from the gas 0.56 eV (77%) too low, the 5 splittings on the surface 0.29 eV (31%) too low and the 3 recombinations 0.28 eV (22%) too high. In rev-vdW-DF2, 29 differences between them of over 0.2 eV (0.87 on average) were 58% off, and 86% had the right sign. So rev-vdW-DF2 missed our pass mark (0.2 eV and 25%, with differences under 50% off and 85% right in sign). RPBE met it. Trends between faces are barely tested. No measured case had a halogen, a precursor or a large ligand, or was on Mo or a silicide.", "That check is of clean faces. Among spectators only two values were checked, water's binding among O on Ru and CO's barrier to burning among O on Rh (with 0.44 of a layer, against the measured 0.5), and the mean absolute error was 0.18 eV (20% of the mean size) in rev-vdW-DF2, 0.33 (37%) in r²SCAN+rVV10, 0.18 (21%) in optB88-vdW and 0.27 (30%) in RPBE. These are too few for a pass.", "A lower arrangement may exist. A fragment that is no step's reactant has seldom had such a start.", "Of 161 random states and tops on covered faces, a search twice as long from another seed found one lower by over 0.1 eV for 29 (18%), by 1.12 eV at most, and only a higher one for 25. It found one for 1 of the 2 that had none.", "In 14 random cases with no spin in the narrower cells, VASP's r²SCAN+rVV10 gave the saddles' heights over their two ends within 0.008 eV of this program's on average (1.0% of their mean size), and 0.04 eV at worst."], "outcome": "The top is a saddle that was converged on DFT's forces, with a negative curvature along its mode. DFT relaxations from its two sides gave the structures before and after it. Those could stop at 0.05 eV/Å, so either may be a shelf and no true minimum.", "top_above_the_reactants_eV": {"covered": {"rev-vdW-DF2": 0.15, "r²SCAN+rVV10": 0.13, "optB88-vdW": 0.21, "RPBE": 0.26, "range": "0.13 eV, 69% of their mean size (0.08 eV without RPBE)"}, "clean": {"r²SCAN+rVV10": 0.14, "optB88-vdW": 0.3, "RPBE": 0.34}}, "top_above_the_free_molecule_eV": {"covered": {"rev-vdW-DF2": -0.3, "r²SCAN+rVV10": -0.33, "optB88-vdW": -0.3, "RPBE": 0.5, "range": "0.83 eV, 232% of their mean size (0.03 eV without RPBE)", "signs": "differ, but only by RPBE's"}, "clean": {"r²SCAN+rVV10": -0.39, "optB88-vdW": -0.16, "RPBE": 0.64}}, "top_above_the_products_eV": {"covered": {"rev-vdW-DF2": 1.17, "r²SCAN+rVV10": 1.43, "optB88-vdW": 1.24, "RPBE": 1.24, "range": "0.26 eV, 20% of their mean size (0.26 eV without RPBE)"}}, "reaction_energy_eV": {"covered": {"rev-vdW-DF2": -1.02, "r²SCAN+rVV10": -1.31, "optB88-vdW": -1.03, "RPBE": -0.98, "range": "0.33 eV, 30% of their mean size (0.29 eV without RPBE)", "signs": "agree"}}, "rise_of_the_top_from_the_clean_face_eV": {"r²SCAN+rVV10": 0.06, "optB88-vdW": -0.14, "RPBE": -0.14, "signs": "differ"}, "rates": {"about": "By transition-state theory, at kT/h over the highest in free energy of the top and the two sides, with no tunnelling, diffusion or count of equivalent paths. Where two fragments meet, a constant is per site, and is to be multiplied by both coverages. The adsorbate's atoms vibrate harmonically on a rigid slab, with imaginary modes and those under 50 cm⁻¹ raised to that, which understates the entropy of what is loosely bound. They leave out the layer's own vibrations and the entropy of its arrangements.", "°C": [200, 300, 400], "forward": {"rev-vdW-DF2_zero_point_change_to_the_top_eV": -0.05, "rev-vdW-DF2_prefactor_over_the_top_at_300_°C_per_s": "3.9e+11", "log10_rate_constant_per_s": {"rev-vdW-DF2": [10.5, 10.7, 10.8], "r²SCAN+rVV10": [10.7, 10.9, 11.0], "optB88-vdW": [9.9, 10.2, 10.4], "RPBE": [9.3, 9.7, 10.0], "range": [1.4, 1.2, 1.0], "range_without_RPBE": [0.8, 0.7, 0.6]}}, "backward": {"rev-vdW-DF2_zero_point_change_to_the_top_eV": -0.05, "rev-vdW-DF2_prefactor_over_the_top_at_300_°C_per_s": "4.3e+12", "log10_rate_constant_per_s": {"rev-vdW-DF2": [0.7, 2.8, 4.3], "r²SCAN+rVV10": [-2.1, 0.5, 2.3], "optB88-vdW": [0.0, 2.2, 3.8], "RPBE": [0.0, 2.2, 3.8], "range": [2.8, 2.3, 2.0], "range_without_RPBE": [2.8, 2.3, 2.0]}}, "from_the_gas": {"about": "Of an ideal gas that is trapped at every collision, and then either leaves or takes this step, on 15 sites a nm².", "collisions_per_site_and_s_at_10_Pa": [10000.0, 9300.0, 8600.0], "log10_chance_per_collision": {"rev-vdW-DF2": [-0.7, -1.1, -1.3], "r²SCAN+rVV10": [-0.4, -0.8, -1.1], "optB88-vdW": [-0.6, -1.0, -1.3], "RPBE": [-9.0, -8.0, -7.3], "range": [8.6, 7.2, 6.2], "range_without_RPBE": [0.3, 0.3, 0.2]}}}, "in_rev-vdW-DF2": {"apart": {"Si2H6*": "no bond to the slab", "H*": "H to 1 Si", "SiH3SiH2*": "Si to 1 Si"}, "along_the_path": {"before": {"eV_against_the_top_on_the_structures_mesh": -0.14, "parting_Si5–H6_Å": 1.51, "bonded": "no bond to the slab"}, "top": {"eV_against_the_top_on_the_structures_mesh": 0.0, "parting_Si5–H6_Å": 1.67, "bonded": "Si to 1 Si; H to 1 Si"}, "after": {"eV_against_the_top_on_the_structures_mesh": -1.16, "parting_Si5–H6_Å": 3.32, "bonded": "Si to 1 Si; H to 1 Si"}}, "at_the_top": {"bonds_to_the_slab_Å": {"Si5–Si(l)": [2.91], "H6–Si(s)": [1.76]}, "own_bonds_Å": {"Si1–H2": 1.49, "Si1–H3": 1.5, "Si1–H4": 1.5, "Si1–Si5": 2.36, "Si5–H6": 1.67, "Si5–H7": 1.51, "Si5–H8": 1.5}, "bader_charge_e": -0.23, "bader_charges_e": {"Si1": 1.98, "H2": -0.65, "H3": -0.65, "H4": -0.64, "Si5": 1.6, "H6": -0.59, "H7": -0.64, "H8": -0.63}, "work_function_eV": {"the_layer_alone": 4.72, "with_it": 4.71}, "wavenumbers_cm-1": "106i 42 79 96 133 169 305 404 421 467 566 602 676 823 827 883 904 913 1361 2053 2121 2124 2142 2157"}}, "notes": ["Si2H6* is bound differently on the clean face (H to 1 Ir), so the two faces' values are of unlike states.", "Si2H6* is taken as it lands from the gas, with no full bond from its Si to the slab. A form with one may be much lower, and may be the one in which it lands on another face.", "In RPBE the reactant lies above the free molecule at this structure, so barriers and rates from that state mean little there."], "doubts": ["Some of these results are doubtful; see the notes after them."], "notes_on_the_results": {"doubts": ["In rev-vdW-DF2 3 of 5 starts of Si2H6* on the clean face didn't stay as they were. The lowest of those became SiH2SiH2* + 2 H*, 1.15 eV below the given state, which may be short-lived.", "On PET-MAD 13 of 40 starts of Si2H6* on the clean face broke up, so it may split as it lands. Its state is only the lowest that stayed whole."]}, "run_times": ["a search for a fragment's layers with the learned potential PET-MAD (132 atoms): 5,184 s on 16 vCPUs (AMD EPYC).", "anneals by molecular dynamics, and relaxations with a learned potential, and not DFT (108 atoms): 85 s on one shared H100.", "relaxations with a learned potential, and not DFT (108 atoms): 2 s on one shared H100.", "rev-vdW-DF2 relaxation of a slab in our DFT code, 5 runs (108 atoms): 89 to 162 s each on 16 vCPUs (AMD EPYC).", "rev-vdW-DF2 single point on a slab in our DFT code, with a search for lower electronic states, 4 runs (108 to 116 atoms): 28 to 1,047 s each on 16 vCPUs (AMD EPYC, Intel Xeon).", "a search for a fragment's poses with the learned potential PET-MAD (116 atoms): 251 s on 16 vCPUs (AMD EPYC).", "a search for a step's saddles with the learned potential PET-MAD (116 atoms): 1,119 s on 16 vCPUs (AMD EPYC).", "rev-vdW-DF2 search for a saddle and its ends in our DFT code, with the learned potential PET-MAD choosing the steps (116 atoms): 1,688 s on 16 vCPUs (Intel Xeon).", "r²SCAN+rVV10 single point on a slab in our DFT code, with a search for lower electronic states, 2 runs (108 to 116 atoms): 169 to 335 s each on 16 vCPUs (AMD EPYC, Intel Xeon).", "optB88-vdW single point on a slab in our DFT code, with a search for lower electronic states, 2 runs (108 to 116 atoms): 46 to 82 s each on 16 vCPUs (AMD EPYC, Intel Xeon).", "RPBE single point on a slab in our DFT code, with a search for lower electronic states, 2 runs (108 to 116 atoms): 29 to 46 s each on 16 vCPUs (AMD EPYC, Intel Xeon).", "rev-vdW-DF2 force constants of an adsorbate by finite differences in our DFT code, 2 runs (116 atoms): 420 to 463 s each on 16 vCPUs (AMD EPYC)."]}